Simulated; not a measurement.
{"formula": "Y6Cu2In", "space_group": "Immm", "property": "magnetic ground state among collinear orders", "method": {"name": "r²SCAN", "program": "dft", "known_error": "On metals with no moment on V to Ni or in an f shell in our tests, it told rightly whether a magnet has a net moment or is an antiferromagnet in 4 of 7, gave moments to 7 of 18 that have no magnetic order, and made weak magnets' moments several times too large. Its competing phases and elements may have used any of our builds. Put on one zero, their energies agreed within 0.13 meV per atom in nine of ten, but about one magnetic run in fifty ended in another state."}, "notes": ["The moments are spins alone, and a site's is that within a sphere whose radius is about 0.4 of its atom's shortest bond.", "A label such as Y1 counts that element's sites, in the structure's order.", "This is the lowest state found from eight collinear starts."], "caution": "Some of these results are doubtful; see the notes after them.", "values": {"magnetic_order": "ferromagnetic", "kind_of_order_is_decided_in_this_method": false, "net_moment_μB_per_formula_unit": 0.47, "magnetisation_T": 0.023, "site_moments_μB": {"Y1": 0.04, "Y2": 0.04, "Cu1": 0.04}, "spin_polarisation_at_fermi_level_percent": -19}, "structure": {"cell": {"a": 9.462, "b": 9.921, "c": 10.245}, "sites": [["Y", "8l", 0, 0.302, 0.2357], ["Y", "8m", 0.1931, 0, 0.1765], ["Y", "8n", 0.2856, 0.3165, 0], ["Cu", "4g", 0, 0.1534, 0], ["Cu", "4i", 0, 0, 0.3814], ["In", "2b", 0, 0.5, 0.5], ["In", "2d", 0.5, 0, 0.5]], "relaxed_in": "r²SCAN", "starting_structure": "a calculated one from the Alexandria database"}, "ground_state": {"method": "r²SCAN", "program": "dft", "energy_above_hull_meV_per_atom": 11}, "notes_on_the_results": {"notes": ["Its moments are too faint for the states to be ranked, so the kind of order isn't decided.", "The polarisation is averaged over about 0.1 eV, and is negative since it favours the minority spin.", "DFT often gives a metal weak moments that the real one lacks, so this one's may not be real."]}}